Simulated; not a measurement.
{"formula": "Ag2AuZn2", "space_group": "C2/m", "property": "Bader charges", "method": {"name": "r²SCAN, with Bader's analysis of the density", "program": "our DFT code", "known_error": "In our tests on over 100 crystals, our DFT code's and VASP's mean charges of an element differed by 0.01 e in the median, and by about 0.3 e at most, in perchlorates, where our DFT code's match a calculation with all the electrons."}, "notes": ["A Bader charge is not an oxidation state: in a salt it's usually smaller, and in an alloy it also counts how the atoms share the space.", "Our own script averages the atoms' charges, and gives any maximum of the density on a bond between two like atoms of a non-metal or metalloid to those atoms.", "Electrons between the atoms, as in an electride, count as an atom's unless the density has a maximum there.", "The values leave out spin–orbit coupling."], "structure": {"cell": {"a": 9.64, "b": 4.499, "c": 7.762, "beta": 108.14}, "sites": [["Ag", "4i", 0.049, 0, 0.3456], ["Ag", "4i", 0.1569, 0, 0.0358], ["Au", "4i", 0.2633, 0, 0.7231], ["Zn", "4i", 0.3557, 0, 0.4319], ["Zn", "4i", 0.4527, 0, 0.143]], "relaxed_in": "r²SCAN", "starting_structure": "a calculated one from the Alexandria database"}, "values": {"mean_charges_e": {"Ag": -0.04, "Au": -0.62, "Zn": 0.35}, "mean_basin_volumes_Å3": {"Ag": 16.9, "Au": 20.3, "Zn": 13.0}}, "ground_state": {"method": "r²SCAN", "program": "our DFT code", "energy_above_hull_meV_per_atom": 30, "magnetic_order": "none"}, "run_times": {"this_property": ["Our DFT code, r²SCAN single point with Bader charges (10 atoms, 576 k-points): 20 s on 16 vCPUs (AMD EPYC)."]}}